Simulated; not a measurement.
{"formula": "AgBi2SbO6", "space_group": "R3", "property": "orbital make-up of the electronic states", "method": {"name": "r²SCAN, with Löwdin's projections of the states", "program": "our DFT code", "known_error": "In our tests on 61 crystals, our DFT code and VASP agreed within 0.05 eV on a centre and 1 point on a share nine times in ten, but another choice of orbitals often changes a share by 10 to 60% of itself, and typically moves a centre by 0.1 eV, or by 0.3 for an early metal's d and 0.7 for a metal's p."}, "notes": ["Our DFT code projects the states on free atoms' orbitals, made orthogonal by Löwdin's method, and our own script averages over energy, so counts and shares are approximate.", "A shell's centre is the mean energy of the middle 80% of its filled states, over all its element's atoms, and its marks are the means around their 10% and 90% points. Its count includes its share of the bonds, so a formally empty shell has one too.", "What a shell has below the lowest energy that is counted, as in the 2s bands of N, O and F, is left out, so its count can be short.", "Energies are from the valence-band top, and states are counted down to −12 eV, or −17 for Bi 6s and Sb 5s. A shell may have gaps between its marks, so its centre is a mean and needn't be a level. Weight in a distant band can pull a mark far out, and the centre too.", "The shares of the highest filled and the lowest empty state are means over any states that are degenerate with them. Those within 0.3 eV can differ, since a flatter band nearby can outweigh that state.", "The rest of the states lies in shells that aren't named, such as most elements' outer s, or in no orbital, as between the atoms. Most metals' empty p shells aren't projected on, so their neighbours' counts and shares take in part of that weight.", "These states are calculated without spin–orbit coupling, which would split Bi 6p and Sb 5p.", "The remaining notes are on the crystal's structure and ground state.", "r²SCAN puts Cu's and Ag's filled d levels too high, so such a compound's gap is typically 0.8 to 1.5 eV too narrow, and can close.", "With spin–orbit coupling a gap in r²SCAN is usually too narrow, so it needn't be nearer the real one than the gap without."], "structure": {"cell": {"a": 5.919, "c": 14.529}, "sites": [["Ag", "3a", 0, 0, 0], ["Bi", "3a", 0, 0, 0.2413], ["Bi", "3a", 0, 0, 0.7535], ["Sb", "3a", 0, 0, 0.4536], ["O", "9b", -0.003, 0.7442, 0.3583], ["O", "9b", 0.0143, 0.4111, 0.1855]], "relaxed_in": "r²SCAN", "starting_structure": "a calculated one from the Alexandria database"}, "values": {"filled_shells": {"Ag 4d": {"electrons_per_atom": 9.9, "centre_eV": -1.61, "lower_mark_eV": -3.4, "upper_mark_eV": -0.3}, "Bi 6s": {"electrons_per_atom": 1.8, "centre_eV": -8.69, "lower_mark_eV": -10.3, "upper_mark_eV": -1.1}, "Bi 6p": {"electrons_per_atom": 1.3, "centre_eV": -4.02, "lower_mark_eV": -5.6, "upper_mark_eV": -1.9}, "Sb 5s": {"electrons_per_atom": 0.7, "centre_eV": -8.27, "lower_mark_eV": -9.9, "upper_mark_eV": -6.6}, "Sb 5p": {"electrons_per_atom": 1.1, "centre_eV": -5.06, "lower_mark_eV": -5.7, "upper_mark_eV": -3.0}, "O 2p": {"electrons_per_atom": 5.0, "centre_eV": -3.03, "lower_mark_eV": -6.1, "upper_mark_eV": -0.8}}, "shares_within_0.3_eV_of_the_valence_band_top_percent": {"O 2p": 52, "Ag 4d": 41, "Bi 6s": 4, "Bi 6p": 1, "the rest": 2}, "shares_within_0.3_eV_of_the_conduction_band_bottom_percent": {"Bi 6p": 47, "O 2p": 20, "Sb 5s": 7, "Sb 5p": 3, "Bi 6s": 1, "Ag 4d": 1, "the rest": 20}, "shares_of_the_highest_filled_state_percent": {"O 2p": 55, "Ag 4d": 37, "Bi 6s": 5, "Bi 6p": 1, "the rest": 2}, "shares_of_the_lowest_empty_state_percent": {"Bi 6p": 52, "O 2p": 20, "Sb 5s": 4, "Ag 4d": 2, "Sb 5p": 2, "the rest": 20}}, "ground_state": {"method": "r²SCAN", "program": "our DFT code", "energy_above_hull_meV_per_atom": 71, "magnetic_order": "none"}, "run_times": {"this_property": ["Our DFT code, r²SCAN single point with density of states (10 atoms, 5×5×5 k-mesh, 12×12×12 k-mesh for the density of states): 25 s on 16 vCPUs (AMD EPYC)."]}}